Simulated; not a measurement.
{"formula": "Hf3Mn2Zn", "space_group": "P4/mmm", "property": "magnetic ground state among collinear orders", "method": {"name": "r²SCAN", "program": "dft", "known_error": "On metals of V to Ni other than oxides and halides in our tests, it told rightly whether a magnet has a net moment or is an antiferromagnet in 82 of 96, made strong magnets' net moments 14% too large on average, and gave moments to 13 of 22 that have no magnetic order. Its competing phases and elements may have used any of our builds. Put on one zero, their energies agreed within 0.13 meV per atom in nine of ten, but about one magnetic run in fifty ended in another state."}, "notes": ["The moments are spins alone, and a site's is that within a sphere whose radius is about 0.4 of its atom's shortest bond.", "A label such as Hf1 counts that element's sites, in the structure's order.", "The values with spin–orbit coupling rest on a further run, with no atom moved and the spins started along c. All the others leave it out.", "Moments that are too large can reverse the polarisation's sign, as they do in iron.", "In our tests r²SCAN made most magnetic metals' net moments too large, a few by over half. A weak moment can be several times too large, and even a large one may not be real.", "r²SCAN's large moments on Mn made several metals' volumes over 5% too large in our tests."], "caution": "Some of these results are doubtful; see the notes after them.", "structure": {"cell": {"a": 3.289, "c": 9.779}, "sites": [["Hf", "1a", 0, 0, 0], ["Hf", "2g", 0, 0, 0.3292], ["Mn", "2h", 0.5, 0.5, 0.1656], ["Zn", "1d", 0.5, 0.5, 0.5]], "relaxed_in": "r²SCAN", "starting_structure": "a calculated one from the Alexandria database"}, "values": {"magnetic_order": "ferrimagnetic", "kind_of_order_is_decided_in_this_method": false, "net_moment_μB_per_formula_unit": 3.69, "magnetisation_T": 0.41, "site_moments_μB": {"Hf1": -0.52, "Hf2": -0.37, "Mn": 3.04, "Zn": -0.03}, "spin_polarisation_at_fermi_level_percent": -51, "with_spin_orbit": {"sizes_of_spin_moments_μB": {"Hf": {"from": 0.36, "to": 0.52}, "Mn": 3.01}, "net_spin_moment_μB_per_formula_unit": 3.65}, "without_it_on_the_same_k_points": {"sizes_of_spin_moments_μB": {"Hf": {"from": 0.37, "to": 0.53}, "Mn": 2.99}, "net_spin_moment_μB_per_formula_unit": 3.56}, "list_of_orders": [{"order": "parallel spins on Mn with Hf1 opposed", "energy_meV_per_magnetic_atom": 0}, {"order": "spins opposed in none of the Mn–Mn pairs at 3.24 Å, none at 3.29 Å and all at 6.54 Å", "energy_meV_per_magnetic_atom": 8.2}, {"order": "spins opposed in all of the Mn–Mn pairs at 3.24 Å, none at 3.29 Å and all at 6.54 Å", "energy_meV_per_magnetic_atom": 55}, {"order": "spins opposed in none of the Mn–Mn pairs at 3.24 Å, half at 3.29 Å and none at 6.54 Å", "energy_meV_per_magnetic_atom": 153}]}, "ground_state": {"method": "r²SCAN", "program": "dft", "energy_above_hull_meV_per_atom": 104}, "notes_on_the_results": {"notes": ["By their coarse meshes of k-points, the list's energies can be several meV off.", "The polarisation is averaged over about 0.1 eV, and is negative since it favours the minority spin.", "The magnetic order is undecided, since the lowest states are too close to rank with confidence. One of them has opposed spins and no net moment, and the values are for another.", "This is the lowest state found from 26 collinear starts. The list's distances and energies, per Mn, are from rougher runs with fewer k-points, on one structure close to the final one. With the two compared states relaxed and with the full k-points, the best other state whose large spins aren't parallel lies 3.1 meV per Mn higher. The list leaves out further states, from +239 up."]}}